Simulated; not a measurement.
{"formula": "Li3N", "space_group": "P6/mmm", "property": "the gap in a hybrid made for molecules, with unscreened exchange at long range", "method": {"name": "a long-range corrected hybrid, starting from the crystal as relaxed in r²SCAN", "program": "dft", "settings": {"hybrid": "CAM-B3LYP"}, "run_in": "CAM-B3LYP", "as_run": ["The DFT code calculated the crystal as relaxed in r²SCAN, with no atom moved, in CAM-B3LYP, which has 19% exact exchange at short range and 65% at long range, with parameters fitted to molecules."], "in_general": "CAM-B3LYP (Yanai et al., 2004) and LC-ωPBE (Vydrov and Scuseria, 2006) lack a crystal's screening. Spin–orbit coupling and zero-point motion are left out. Allowing for those, in our tests CAM-B3LYP's gaps were 1 to 3 eV too wide in semiconductors and main-group oxides, and LC-ωPBE's 4 to 5, reaching 5 and 7 with partly filled d shells. CAM-B3LYP was within about 1 eV in alkali halides and alkaline-earth fluorides. The DFT code gives the levels and the moments. Our own scripts find the band edges, taking levels between the k-mesh's points from a like hybrid of shorter range."}, "notes": ["The DFT code calculated the crystal as relaxed in r²SCAN, with no atom moved, in CAM-B3LYP, which has 19% exact exchange at short range and 65% at long range, with parameters fitted to molecules."], "structure": {"cell": {"a": 3.61, "c": 3.856}, "sites": [["Li", "1a", 0, 0, 0], ["Li", "2d", "1/3", "2/3", 0.5], ["N", "1b", 0, 0, 0.5]], "relaxed_in": "r²SCAN", "starting_structure": "a measured one from the Crystallography Open Database"}, "values": {"band_gap_by_CAM-B3LYP_in_eV": 5.01}, "notes_on_the_results": {"notes": ["Band gap (CAM-B3LYP): 5.01 eV, indirect, from A to L. The least direct gap is 5.25 eV, at Γ. r²SCAN's own gap is 1.48 eV, from A to Γ, and its least direct gap is 1.69 eV."]}, "run_times": {"this_calculation": ["CAM-B3LYP single point (4 atoms, 448 k-points): 7 s on 16 vCPUs (AMD EPYC).", "The DFT code, double-range-separated hybrid single point with band energies (4 atoms, 448 k-points, bands at 4 k-points): 21 s on 16 vCPUs (AMD EPYC).", "Together these used 7.5 vCPU-minutes."]}}